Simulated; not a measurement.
{"material": "amorphous Si₈₀Mg₂₀ oxynitride with 39% N", "family": "silicate, aluminate and oxynitride glasses", "design": {"Al": 0, "Mg": 20, "Sr": 0, "La": 0, "Y": 0, "Sc": 0, "Ta": 0, "Ti": 0, "nitrogen": 39}, "nominal_atomic_percent": {"Si": 31.92, "Mg": 7.98, "O": 36.66, "N": 23.44}, "method": "A learned potential (a NEP fitted to r²SCAN) cooled 16 melts of about 401 atoms from 4197 K at 7 K/ps in LAMMPS. Anions were kept from pairing in the melts, and any percentage of N in the name is of the anions. The densities and neighbours are the potential's, at 300 K, over the 16 that stayed amorphous. The mean coordination counts the anions around a cation, which lie within 2.7 Å of Mg and 2.1 Å of Si, or 0.1 Å more for nitrogen. The neighbours are counted in the same way. The rest are means over small cells, which the potential quenched faster. r²SCAN in the DFT code relaxed the atoms without spin, in a cell whose volume the potential had set, and HSE06 was run on the result. A gap lies between a cell's highest filled and lowest empty levels at Γ, so tail and defect states count. The formation energy is from the elements' crystals and O₂ and N₂ molecules, with no correction. The quench is many orders of magnitude faster than any real melt's, and the glass has no hydrogen or pores, so a deposited film may be denser or lighter. This composition may crystallise, unmix or lose nitrogen when it is really melted.", "check_against_measurements": {"summary": "This method's density was compared with 56 measurements on bulk silicate, aluminate and oxynitride glasses, of which 23 were new after the potential's last refit. It was 4% low on average and 11% low at worst, in the only glass with Ta, and a change between two glasses was off by 3.7% (root mean square). Only one glass had Ti, and every one with nitrogen also had Mg, Sr, Sc, Y or La. The number density is the same quantity over the known mean mass, so it has the same errors. No deposited film was compared, and nor was any gap, formation energy or coordination number.", "properties": {"density": {"bar": "met", "least_change_taken_as_resolved": "8%"}, "number density": {"bar": "met", "least_change_taken_as_resolved": "8%"}}}, "density_g_per_cm3": {"mean": 2.692, "standard_error": 0.009}, "atoms_per_nm3": {"mean": 80.843, "standard_error": 0.268}, "mean_coordination": {"mean": 4.143, "standard_error": 0.007}, "formation_energy_ev_per_atom": {"mean": -2.104, "standard_error": 0.01}, "r2scan_gap_ev": {"mean": 3.619, "standard_error": 0.182}, "hse06_gap_ev": {"mean": 4.543, "standard_error": 0.181}, "each_glass_density_g_per_cm3": [2.694, 2.682, 2.709, 2.768, 2.665, 2.691, 2.654, 2.675, 2.67, 2.717, 2.723, 2.627, 2.696, 2.743, 2.655, 2.702], "neighbours": {"Mg": {"O": {"number": 3.119, "distance_angstrom": 2.124}, "N": {"number": 1.566, "distance_angstrom": 2.191}}, "Si": {"O": {"number": 2.071, "distance_angstrom": 1.649}, "N": {"number": 1.936, "distance_angstrom": 1.73}}}, "small_cells": {"asked": 6, "relaxed": 6, "with_hse06": 6, "whose_relaxation_ended_early": 0, "with_crystalline_order": 0}, "run_times": ["a learned potential's quench at 7 K/ps in LAMMPS, 4 melts to a run, 4 runs (401 atoms): 3,437 to 3,903 s each on 4 vCPUs (AMD EPYC).", "a learned potential's quench of 6 small cells in LAMMPS (78 atoms): 375 s on 4 vCPUs (AMD EPYC).", "r²SCAN relaxation, 6 runs (77 to 82 atoms): 13 to 43 s each on 16 vCPUs (AMD EPYC, Intel Xeon).", "r²SCAN single point, 6 runs (77 to 82 atoms): 5 to 11 s each on 16 vCPUs (AMD EPYC, Intel Xeon).", "HSE06 single point, 6 runs (77 to 82 atoms): 16 to 29 s each on 16 vCPUs (Intel Xeon)."]}